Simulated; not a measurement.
{"material": "amorphous SiO₂/largely crystalline HfO₂ with an oxide layer of Ti, at 10.9×10¹⁴ cations/cm²", "family": "thinner and thicker dipole layers between amorphous silica and largely crystalline hafnia", "design": {"dopant": "Ti", "codopant": null, "share": 50, "cations": 12}, "added_cations_1e14_per_cm2": {"Ti": 10.88}, "method": "Learned potentials made this structure. NEP89 quenched the two films, and PET-MAD relaxed them, and then, with every mass set to 25 u, melted the middle of the stack at 5000 K, held it at 3200 K for 4.5 ps, cooled it to 1400 K in 9 ps and then to 100 K, and relaxed it. r²SCAN at 500 eV (PAW, Γ point, dipole correction) then relaxed it for up to 12 steps, towards 0.12 eV/Å. Atoms tagged 0 stayed where the potentials put them, and those tagged 2 moved as one body. The undoped stacks' and crystalline oxides' values were calculated beforehand in the DFT code, with the same PAW files. A threshold shift is the vacuum step of a blank, which is the same stack with a layer of HfO₂, less this stack's. The blank's layer has as many cations as this one. What HSE06 adds to the blank is taken from a blank with eight. No cell was tested for whether bonds still join the silica to the hafnia.", "check_against_measurements": "At this dose the method failed its check. With La, Al and Y, mean shifts from the blank were 0.37 V off, where predicting no shift gives 0.29, though the three came out in the measured order. From the stack with no layer, which wasn't the check's zero, they were 0.20 V off. The measured values were interpolated or scaled from other doses, and the other elements and quantities are unchecked at this one. Measured with Ti alone, in other stacks: about +0.25 V for 1 nm of its oxide (Maeng et al., Applied Physics Letters 96, 082905, 2010).", "limits": "There is no silicon channel, gate metal or fixed charge, and the layer was put at the interface by hand. The potentials have no explicit long-range electrostatics. PET-MAD's energies favour large dipoles more than r²SCAN's do, so it probably exaggerates differences between layers. The slab's free faces can set its gap. The melt's height is fixed by an assumed volume for each oxide, which the added thickness mostly repeats.", "note": "This is one small glass. Its step scatters from glass to glass by 0.6 to 1.2 V, depending on the layer, so only the mean of many is a prediction. A state's shares are as the DFT code divides it among the atoms, and another division would give other shares.", "zero_of_the_shifts": "The blank only adds HfO₂ to HfO₂, which should shift nothing, yet its vacuum step lies 0.41 ± 0.05 V from that of the stack with no layer, for an unknown cause. So the zero of these shifts is unsure by about that much, and those from the blank were mostly more negative than the measured ones. This layer's mean shift is negative from the blank and positive from the stack with no layer, so the calculation doesn't show which way it moves a threshold.", "threshold_shift_of_all_cells_V": {"mean": -0.198, "standard_error": 0.073, "cells": 126, "mean_from_the_stack_with_no_layer": 0.211}, "r2SCAN": {"vacuum_step_hafnia_less_silica_eV": -1.378, "slab_gap_eV": 2.649, "highest_filled_state_shares": {"Si": 0.0, "O": 0.95, "Hf": 0.05, "Ti": 0.0}, "lowest_empty_state_shares": {"Si": 0.0, "O": 0.22, "Hf": 0.02, "Ti": 0.76}, "threshold_shift_V": -0.535, "largest_force_left_eV_per_angstrom": 0.091, "dopants": {"Ti": {"effective_coordination_number": 4.34, "oxygen_bond_angstrom": 1.873, "share_of_its_oxygens_on_Si": 0.33, "share_of_its_oxygens_on_Hf": 0.49}}, "Si_O_Si_bridges": 41, "oxygens_on_one_Si": 14, "O_O_bonds": 0}, "structure_from_the_learned_potentials": {"cell_angstrom": [10.5, 10.5, 30.0], "elements": "Si O Si O O O O O O Si O O O O Si Si O Si O Si O O O O Si O Si Si O O Si O O Si Si Si O O O Si O Si O O O Si Si Si Si O O O O O O O O O O O Si Si O O Si O O Si O O O O O O O Hf Hf O O Hf O O O Hf O O Hf O Hf O O Hf O Hf O O Hf Hf O O Hf O O Hf O O O O Hf Hf Hf O O O O O Hf O Hf O O O O O O O O Hf Hf O O O Hf Hf Hf O O O O O O Hf Hf O O Ti Ti O O O O Ti O Ti O O O O Ti O Ti Ti O O Ti O O O Ti O Ti O O O O O Ti O O Ti", "tags": "000101000011010100011110011110011111011001010010000110010001110111100011112121111121212121212111112212112121222211122122222112111221221212221222111111111111111111111111111111111111", "positions_angstrom": [[9.522, 5.212, 6.371], [1.116, 10.161, 7.582], [8.882, 2.516, 6.365], [1.014, 0.551, 11.812], [2.77, 6.05, 5.539], [7.757, 4.392, 16.957], [8.828, 3.955, 5.588], [6.67, 3.954, 8.937], [2.35, 8.626, 5.657], [1.227, 9.735, 5.992], [10.045, 8.993, 12.326], [0.038, 6.56, 13.17], [7.623, 1.512, 6.098], [4.359, 8.134, 10.152], [9.323, 7.994, 6.311], [3.116, 4.546, 9.134], [2.025, 3.406, 5.276], [4.542, 7.228, 8.822], [2.175, 1.933, 7.327], [4.972, 0.799, 9.41], [5.97, 10.012, 9.686], [0.709, 1.844, 9.418], [1.997, 2.22, 13.559], [5.944, 7.46, 8.003], [6.15, 8.318, 6.623], [4.191, 10.001, 11.959], [9.614, 7.412, 12.171], [9.65, 8.131, 9.39], [3.328, 0.583, 9.152], [8.635, 5.38, 7.739], [1.447, 2.0, 5.87], [10.14, 2.764, 16.846], [5.547, 1.798, 10.593], [8.196, 4.02, 15.428], [0.368, 3.321, 10.148], [0.665, 1.815, 12.756], [1.71, 0.561, 5.149], [4.087, 3.362, 9.597], [3.544, 7.407, 12.673], [3.375, 7.465, 6.107], [9.518, 6.581, 5.529], [5.07, 0.232, 13.114], [7.717, 8.217, 6.203], [4.105, 5.794, 9.472], [3.365, 7.484, 7.733], [2.111, 4.739, 6.253], [0.678, 9.585, 11.3], [8.258, 4.146, 8.714], [6.875, 0.624, 7.264], [3.033, 4.495, 7.548], [9.944, 7.774, 7.817], [5.894, 4.153, 11.508], [0.298, 3.022, 11.741], [5.924, 9.937, 6.716], [8.842, 2.826, 7.962], [8.104, 8.504, 9.715], [4.935, 7.755, 5.652], [0.576, 4.932, 6.751], [10.242, 9.147, 5.623], [0.043, 9.447, 9.806], [7.611, 10.047, 9.677], [5.622, 3.361, 10.107], [5.98, 1.523, 8.256], [9.914, 7.027, 10.592], [3.588, 8.538, 11.52], [9.409, 4.066, 9.912], [5.887, 0.19, 16.901], [1.67, 0.915, 8.48], [10.326, 1.927, 5.993], [8.086, 10.448, 8.109], [1.636, 4.328, 9.799], [2.023, 8.743, 11.186], [7.148, 6.505, 18.716], [6.633, 10.331, 12.934], [1.443, 4.616, 24.846], [0.508, 4.301, 17.718], [8.448, 6.062, 23.316], [4.921, 0.865, 21.281], [8.496, 1.375, 20.996], [3.064, 4.953, 20.421], [9.943, 1.392, 13.76], [4.248, 8.698, 17.446], [6.691, 2.226, 22.84], [0.023, 2.164, 20.628], [1.436, 2.173, 24.784], [4.563, 3.524, 20.824], [3.192, 3.469, 24.423], [1.78, 3.456, 20.956], [6.693, 3.476, 24.427], [1.33, 8.7, 18.19], [4.946, 9.867, 24.843], [3.11, 1.795, 20.707], [10.19, 7.468, 22.825], [3.311, 7.955, 20.687], [9.894, 3.769, 19.45], [8.34, 10.372, 14.97], [8.434, 10.336, 19.438], [4.789, 10.206, 18.803], [6.696, 10.196, 23.03], [8.449, 9.874, 24.841], [3.284, 2.613, 17.586], [3.196, 4.94, 23.031], [3.224, 6.768, 19.091], [6.709, 7.34, 20.634], [10.192, 10.195, 23.019], [4.458, 1.778, 19.058], [3.191, 2.219, 22.835], [7.776, 2.443, 15.503], [4.946, 0.81, 23.321], [10.196, 8.722, 24.409], [1.444, 0.807, 23.308], [10.184, 2.222, 22.829], [2.351, 8.705, 15.675], [4.978, 1.867, 13.29], [8.443, 8.826, 17.808], [8.444, 2.18, 24.792], [4.946, 6.058, 23.319], [7.997, 8.805, 20.555], [3.197, 8.721, 24.413], [6.706, 7.474, 22.834], [3.199, 7.467, 22.83], [3.198, 10.192, 23.022], [4.94, 4.619, 24.851], [4.782, 6.353, 21.163], [1.415, 0.88, 21.311], [1.445, 7.426, 24.778], [5.239, 8.663, 20.09], [6.808, 2.37, 17.382], [6.249, 2.285, 20.72], [8.455, 7.43, 24.791], [6.695, 4.946, 23.037], [8.281, 0.398, 10.911], [8.444, 0.814, 23.314], [1.445, 6.053, 23.312], [2.548, 7.31, 17.213], [4.939, 2.176, 24.796], [1.034, 5.963, 16.522], [4.951, 7.426, 24.789], [8.445, 4.624, 24.848], [10.194, 4.94, 23.027], [8.339, 0.793, 17.379], [6.701, 8.724, 24.419], [10.191, 3.47, 24.419], [1.447, 9.867, 24.834], [4.601, 10.063, 14.492], [7.348, 6.768, 14.327], [8.183, 0.709, 12.767], [7.099, 3.425, 19.221], [9.73, 4.248, 14.859], [0.399, 0.252, 16.587], [1.783, 1.87, 18.947], [0.185, 5.784, 14.793], [8.098, 5.711, 20.942], [8.277, 7.079, 17.288], [2.142, 3.348, 16.111], [3.026, 9.926, 19.823], [9.559, 5.873, 18.157], [5.667, 6.826, 13.932], [2.758, 3.603, 14.425], [7.22, 4.757, 14.314], [3.707, 9.736, 16.004], [9.613, 1.259, 15.909], [3.697, 6.429, 15.784], [4.43, 4.352, 13.927], [8.304, 4.947, 19.299], [9.038, 6.597, 15.531], [8.105, 7.282, 12.757], [3.056, 0.559, 17.18], [1.291, 10.471, 18.204], [1.876, 6.37, 21.172], [7.414, 9.773, 16.354], [7.537, 2.361, 12.793], [10.316, 0.451, 19.348], [7.04, 7.911, 15.948], [1.972, 5.15, 14.077], [6.636, 0.772, 19.281], [3.929, 6.242, 14.049], [2.444, 4.348, 18.507], [5.058, 2.956, 16.754], [6.031, 3.389, 13.137]]}, "structure_after_r2SCAN": {"cell_angstrom": [10.5, 10.5, 30.0], "elements": "Si O Si O O O O O O Si O O O O Si Si O Si O Si O O O O Si O Si Si O O Si O O Si Si Si O O O Si O Si O O O Si Si Si Si O O O O O O O O O O O Si Si O O Si O O Si O O O O O O O Hf Hf O O Hf O O O Hf O O Hf O Hf O O Hf O Hf O O Hf Hf O O Hf O O Hf O O O O Hf Hf Hf O O O O O Hf O Hf O O O O O O O O Hf Hf O O O Hf Hf Hf O O O O O O Hf Hf O O Ti Ti O O O O Ti O Ti O O O O Ti O Ti Ti O O Ti O O O Ti O Ti O O O O O Ti O O Ti", "tags": "000101000011010100011110011110011111011001010010000110010001110111100011112121111121212121212111112212112121222211122122222112111221221212221222111111111111111111111111111111111111", "positions_angstrom": [[9.522, 5.212, 6.371], [1.116, 10.161, 7.582], [8.882, 2.516, 6.365], [1.102, 0.44, 11.639], [2.77, 6.05, 5.539], [8.11, 4.035, 16.852], [8.828, 3.955, 5.588], [6.67, 3.954, 8.937], [2.35, 8.626, 5.657], [1.227, 9.735, 5.992], [10.173, 8.833, 12.314], [0.312, 6.364, 13.032], [7.623, 1.512, 6.098], [4.431, 8.126, 10.151], [9.323, 7.994, 6.311], [3.116, 4.544, 9.136], [2.025, 3.406, 5.276], [4.542, 7.228, 8.822], [2.175, 1.933, 7.327], [4.981, 0.779, 9.405], [5.999, 10.003, 9.681], [0.686, 1.84, 9.383], [2.18, 2.031, 13.333], [5.944, 7.46, 8.003], [6.15, 8.318, 6.623], [4.181, 9.981, 11.93], [9.808, 7.234, 12.129], [9.667, 8.058, 9.386], [3.337, 0.578, 9.145], [8.635, 5.38, 7.739], [1.447, 2.0, 5.87], [10.492, 2.383, 16.611], [5.54, 1.778, 10.595], [8.492, 3.687, 15.306], [0.367, 3.303, 10.131], [0.791, 1.677, 12.62], [1.71, 0.561, 5.149], [4.1, 3.388, 9.643], [3.722, 7.377, 12.701], [3.375, 7.465, 6.107], [9.518, 6.581, 5.529], [5.174, 0.117, 13.043], [7.717, 8.217, 6.203], [4.08, 5.808, 9.477], [3.365, 7.484, 7.733], [2.111, 4.739, 6.253], [0.766, 9.442, 11.255], [8.258, 4.146, 8.714], [6.875, 0.624, 7.264], [3.033, 4.495, 7.548], [9.944, 7.774, 7.817], [6.058, 4.08, 11.496], [0.343, 2.937, 11.713], [5.924, 9.937, 6.716], [8.842, 2.826, 7.962], [8.12, 8.435, 9.688], [4.935, 7.755, 5.652], [0.576, 4.932, 6.751], [10.242, 9.147, 5.623], [0.096, 9.338, 9.788], [7.636, 9.982, 9.65], [5.648, 3.341, 10.107], [5.98, 1.523, 8.256], [9.982, 6.916, 10.525], [3.659, 8.476, 11.526], [9.406, 4.048, 9.922], [6.196, -0.232, 16.76], [1.67, 0.915, 8.48], [10.326, 1.927, 5.993], [8.086, 10.448, 8.109], [1.632, 4.314, 9.791], [2.088, 8.567, 11.183], [7.473, 6.094, 18.542], [6.706, 10.171, 12.757], [1.781, 4.138, 24.639], [0.838, 3.911, 17.526], [8.786, 5.583, 23.109], [5.262, 0.406, 21.064], [8.83, 0.918, 20.81], [3.404, 4.498, 20.229], [10.137, 1.175, 13.66], [4.487, 8.329, 17.293], [7.029, 1.747, 22.633], [0.37, 1.729, 20.423], [1.774, 1.694, 24.576], [4.898, 3.053, 20.619], [3.53, 2.99, 24.215], [2.117, 2.996, 20.754], [7.031, 2.997, 24.219], [1.616, 8.311, 18.03], [5.284, 9.388, 24.635], [3.433, 1.327, 20.496], [10.528, 6.99, 22.618], [3.645, 7.509, 20.513], [10.218, 3.337, 19.228], [8.523, 10.051, 14.732], [8.747, 9.914, 19.262], [5.12, 9.754, 18.663], [7.034, 9.717, 22.822], [8.787, 9.395, 24.633], [3.597, 2.19, 17.363], [3.534, 4.461, 22.823], [3.531, 6.341, 18.918], [7.043, 6.885, 20.447], [10.531, 9.716, 22.812], [4.743, 1.314, 18.829], [3.529, 1.74, 22.628], [8.085, 2.107, 15.375], [5.284, 0.332, 23.113], [10.534, 8.244, 24.201], [1.782, 0.328, 23.101], [10.523, 1.744, 22.622], [2.568, 8.279, 15.49], [5.088, 1.732, 13.313], [8.768, 8.449, 17.614], [8.782, 1.702, 24.585], [5.284, 5.579, 23.112], [8.32, 8.356, 20.344], [3.535, 8.242, 24.206], [7.044, 6.995, 22.627], [3.538, 6.988, 22.623], [3.536, 9.713, 22.815], [5.278, 4.14, 24.643], [5.118, 5.884, 20.959], [1.73, 0.419, 21.102], [1.784, 6.947, 24.571], [5.573, 8.203, 19.917], [7.108, 1.959, 17.232], [6.584, 1.842, 20.548], [8.794, 6.951, 24.584], [7.033, 4.468, 22.83], [8.394, 0.282, 10.86], [8.782, 0.336, 23.107], [1.783, 5.574, 23.105], [2.81, 6.926, 17.084], [5.277, 1.697, 24.589], [1.344, 5.584, 16.358], [5.289, 6.948, 24.582], [8.783, 4.145, 24.64], [10.533, 4.462, 22.819], [8.637, 0.408, 17.185], [7.039, 8.245, 24.211], [10.529, 2.991, 24.211], [1.785, 9.388, 24.626], [4.817, 9.855, 14.403], [7.523, 6.455, 14.234], [8.297, 0.48, 12.707], [7.417, 2.993, 19.05], [9.993, 3.969, 14.682], [0.629, -0.181, 16.351], [2.091, 1.426, 18.747], [0.44, 5.517, 14.634], [8.435, 5.255, 20.744], [8.617, 6.692, 17.15], [2.48, 3.024, 15.911], [3.373, 9.485, 19.654], [9.9, 5.501, 18.006], [5.896, 6.484, 13.696], [3.044, 3.33, 14.225], [7.447, 4.448, 14.272], [3.909, 9.326, 15.834], [9.885, 0.912, 15.702], [4.048, 6.138, 15.673], [4.675, 4.173, 13.83], [8.633, 4.517, 19.087], [9.356, 6.303, 15.405], [8.322, 7.029, 12.717], [3.248, 0.196, 16.902], [1.548, 10.091, 17.945], [2.207, 5.892, 20.983], [7.705, 9.4, 16.172], [7.68, 2.148, 12.74], [10.616, 0.05, 19.123], [7.282, 7.537, 15.828], [2.266, 4.916, 13.921], [6.964, 0.351, 19.102], [4.102, 6.035, 13.928], [2.759, 3.905, 18.32], [5.379, 2.553, 16.57], [6.23, 3.225, 13.08]]}, "run_times": ["melt and quench of 2 cells with the learned potential PET-MAD, 64 runs (180 atoms): 2,387 to 5,662 s each on 4 vCPUs (AMD EPYC, Intel Xeon).", "r²SCAN relaxation, 128 runs (180 atoms): 97 to 650 s each on 16 vCPUs (AMD EPYC, Intel Xeon).", "HSE06 single point, 4 runs (180 atoms): 464 to 600 s each on 16 vCPUs (AMD EPYC)."]}